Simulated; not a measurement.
{"material": "amorphous Ti₀.₇Al₀.₃O₁.₃₅N₀.₃₄ on Si", "family": "amorphous insulators on silicon, germanium and other cubic channels", "design": {"channel": "Si", "host": "Ti", "guest": "Al", "share": 0.3, "nitrogen": 0.2}, "what": "one cell of amorphous Ti₀.₇Al₀.₃O₁.₃₅N₀.₃₄", "formula": "Al12Ti29N14O55", "method": "Quenched from the melt with the learned potential PET-MAD, which also gave the vibrations, and relaxed with its cell in r²SCAN (our DFT code). The gap with vibrations is from one snapshot, so its difference from the gap at rest is noisy. A gap is at Γ. It passes over one filled level for every 20 anions, and up to as many empty ones that are spread over fewer than ten atoms. Our DFT code is version 0.2.0, and VASP is version 6.6.1, in our patched build r10. PET-MAD gives forces in two ways, as the gradient of its energy and by a quicker direct prediction, which needn't agree with it. This cell was quenched with the gradient, and the glasses in the method's own check against measurements with the direct forces. The optical permittivity is from r²SCAN in VASP.", "check_against_measurements": {"summary": "This method failed its check, against internal photoemission from one group on 12 channels and photoemission from seven groups on silicon. Between channels, a change in the insulator's conduction edge over the channel's valence edge was 0.68 eV off (root mean square), where 0.5 was allowed and predicting no change gives 0.70. A change of insulator was 0.69 eV off for electrons, against 0.64, and 0.87 for holes, against 0.92. Without silica, both were about twice as far off as predicting no change. Against internal photoemission, the conduction edges of insulators other than silica lay 0.5 eV too low on silicon, on average, and 0.5 eV too high on germanium. Barriers for holes were 0.7 eV too high on average, and Al₂O₃'s and HfO₂'s on silicon 0.9 to 2.3 eV too high. Nine of the alloy channels weren't compared, SiGe among them. The channel's gap, which the barrier for electrons subtracts, is unchecked, as are the density, the permittivity and the bonds.", "properties": {}}, "caveats": ["By our own rule, a cell is partly crystallised if its cations' strongest Bragg peak is over half a perfect crystal's. Glassy ones have 0.15 to 0.4 of it, and some lie between.", "The hybrid's gaps of these glasses can miss those of real films by about 2 eV either way. Silica's is 9.9 eV against a measured 8.9 (Afanas'ev and Stesmans, 2000)."], "quench_ps": 14.1, "partly_crystallised": false, "density_g_cm3": 3.551, "optical_permittivity_zz": 5.28, "gap_ev": {"r2scan": 2.447, "hse06": 3.417, "dielectric_dependent_pbe0": 3.662, "dielectric_dependent_pbe0_with_vibrations": 3.517}, "cations": {"Al": {"anions_around": 4.583, "median_bond_angstrom": 1.823}, "Ti": {"anions_around": 5.448, "median_bond_angstrom": 1.951}}, "largest_force_left_ev_angstrom": 0.052, "structure_from_learned_potential": {"lattice_angstrom": [[10.943, 0.0, 0.0], [0.0, 10.943, 0.0], [0.0, 0.0, 10.943]], "sites_fractional": [["Ti", 0.8994, 0.985, 0.8462], ["O", 0.4958, 0.7683, 0.1128], ["O", 0.4657, 0.0587, 0.2779], ["Ti", 0.4363, 0.5353, 0.9776], ["Al", 0.7923, 0.2421, 0.2203], ["Ti", 0.1793, 0.8881, 0.7492], ["O", 0.3344, 0.2374, 0.7562], ["Ti", 0.2764, 0.8542, 0.495], ["Ti", 0.5094, 0.1461, 0.1302], ["O", 0.7101, 0.3939, 0.1869], ["Al", 0.4254, 0.4173, 0.5164], ["O", 0.0142, 0.3361, 0.0114], ["O", 0.309, 0.648, 0.0077], ["Al", 0.8821, 0.5375, 0.649], ["Ti", 0.3337, 0.6394, 0.3617], ["Al", 0.5491, 0.4145, 0.2455], ["O", 0.572, 0.9792, 0.0797], ["O", 0.3201, 0.9114, 0.1389], ["Ti", 0.2663, 0.3466, 0.2667], ["O", 0.4469, 0.2973, 0.2074], ["O", 0.9368, 0.5908, 0.7934], ["O", 0.8098, 0.5964, 0.2137], ["N", 0.6204, 0.4581, 0.3904], ["Ti", 0.3651, 0.8113, 0.0101], ["O", 0.4292, 0.1415, 0.979], ["O", 0.589, 0.816, 0.6258], ["Al", 0.0769, 0.0798, 0.5947], ["O", 0.1168, 0.2426, 0.5914], ["O", 0.3103, 0.0283, 0.4608], ["N", 0.2664, 0.9234, 0.9074], ["O", 0.715, 0.577, 0.6791], ["O", 0.2949, 0.4482, 0.6188], ["N", 0.4572, 0.2502, 0.5255], ["Ti", 0.8424, 0.2175, 0.7159], ["Ti", 0.3044, 0.1069, 0.8751], ["Ti", 0.1895, 0.3403, 0.9731], ["O", 0.888, 0.1679, 0.8776], ["O", 0.359, 0.4008, 0.9545], ["N", 0.2314, 0.6639, 0.4991], ["O", 0.4665, 0.0459, 0.7331], ["Ti", 0.9396, 0.0415, 0.2819], ["O", 0.9497, 0.6914, 0.5822], ["O", 0.1787, 0.6729, 0.7668], ["N", 0.9157, 0.0486, 0.6731], ["Ti", 0.9546, 0.4457, 0.8913], ["Ti", 0.0135, 0.3309, 0.4729], ["O", 0.2492, 0.188, 0.2783], ["O", 0.8175, 0.4758, 0.9819], ["Ti", 0.7649, 0.087, 0.516], ["O", 0.1726, 0.8761, 0.353], ["Al", 0.0646, 0.6206, 0.4883], ["O", 0.9136, 0.1574, 0.15], ["O", 0.893, 0.3413, 0.3232], ["Al", 0.043, 0.6878, 0.859], ["N", 0.9049, 0.8735, 0.2597], ["O", 0.5025, 0.8234, 0.8884], ["Ti", 0.6354, 0.8598, 0.996], ["N", 0.0035, 0.8443, 0.7957], ["O", 0.375, 0.4642, 0.3642], ["N", 0.415, 0.7958, 0.3796], ["O", 0.0993, 0.0168, 0.2003], ["N", 0.1792, 0.1712, 0.9766], ["O", 0.2307, 0.6492, 0.2394], ["Ti", 0.0638, 0.7895, 0.2571], ["N", 0.7091, 0.7054, 0.4106], ["O", 0.7968, 0.1227, 0.3452], ["O", 0.0651, 0.5717, 0.9741], ["O", 0.5561, 0.3648, 0.7415], ["O", 0.4929, 0.5571, 0.5796], ["Ti", 0.1465, 0.9407, 0.0513], ["Ti", 0.7084, 0.5478, 0.0745], ["Ti", 0.5744, 0.5246, 0.7533], ["Ti", 0.6549, 0.5793, 0.5069], ["N", 0.1073, 0.7803, 0.0831], ["O", 0.1756, 0.0555, 0.7327], ["Al", 0.1915, 0.048, 0.3374], ["Ti", 0.5017, 0.213, 0.6836], ["O", 0.1314, 0.3859, 0.8174], ["Al", 0.9961, 0.1714, 0.0067], ["O", 0.5955, 0.0366, 0.4853], ["Al", 0.1721, 0.6049, 0.0926], ["O", 0.8772, 0.2377, 0.5446], ["O", 0.0159, 0.6542, 0.3398], ["O", 0.1377, 0.3745, 0.3721], ["Al", 0.2145, 0.3278, 0.6911], ["Ti", 0.7688, 0.7676, 0.253], ["O", 0.6616, 0.1858, 0.1402], ["Ti", 0.4725, 0.8835, 0.2381], ["O", 0.8192, 0.5033, 0.4978], ["N", 0.8048, 0.9212, 0.5083], ["O", 0.6881, 0.1695, 0.6718], ["O", 0.7513, 0.9223, 0.8893], ["O", 0.2073, 0.4337, 0.1295], ["O", 0.8772, 0.3844, 0.7436], ["O", 0.0488, 0.091, 0.4183], ["Ti", 0.302, 0.6261, 0.6721], ["O", 0.7238, 0.7357, 0.0767], ["O", 0.6426, 0.8805, 0.2853], ["O", 0.4189, 0.592, 0.7986], ["Ti", 0.4803, 0.8823, 0.7281], ["Ti", 0.7919, 0.4752, 0.3338], ["Al", 0.4544, 0.1065, 0.4344], ["N", 0.1064, 0.9007, 0.5762], ["O", 0.029, 0.4757, 0.5607], ["O", 0.6051, 0.5511, 0.9203], ["Ti", 0.9484, 0.8591, 0.6142], ["O", 0.5287, 0.5263, 0.1294], ["N", 0.3337, 0.8187, 0.6621], ["O", 0.0009, 0.0041, 0.9831], ["Ti", 0.6497, 0.8598, 0.4709]]}, "structure_after_r2scan": {"lattice_angstrom": [[10.804, -0.046, -0.004], [-0.046, 10.94, 0.071], [-0.004, 0.071, 11.03]], "sites_fractional": [["Ti", 0.8987, 0.9837, 0.8462], ["O", 0.4919, 0.7712, 0.1152], ["O", 0.4682, 0.0628, 0.2766], ["Ti", 0.4371, 0.5355, 0.975], ["Al", 0.7936, 0.245, 0.2198], ["Ti", 0.1813, 0.8856, 0.7491], ["O", 0.3336, 0.2372, 0.7559], ["Ti", 0.2798, 0.8531, 0.4948], ["Ti", 0.51, 0.1487, 0.1269], ["O", 0.714, 0.3953, 0.1874], ["Al", 0.4201, 0.4168, 0.5177], ["O", 0.0121, 0.3342, 0.0127], ["O", 0.3088, 0.6455, 0.0073], ["Al", 0.8838, 0.5333, 0.648], ["Ti", 0.3368, 0.6391, 0.364], ["Al", 0.5518, 0.4159, 0.2425], ["O", 0.5749, 0.9809, 0.081], ["O", 0.3207, 0.919, 0.1387], ["Ti", 0.267, 0.3465, 0.2671], ["O", 0.4475, 0.2993, 0.207], ["O", 0.9372, 0.5865, 0.7909], ["O", 0.811, 0.5997, 0.2095], ["N", 0.6237, 0.4639, 0.3845], ["Ti", 0.3583, 0.8119, 0.0135], ["O", 0.4309, 0.1403, 0.9757], ["O", 0.5927, 0.8129, 0.6243], ["Al", 0.0789, 0.0798, 0.5967], ["O", 0.1146, 0.2428, 0.5946], ["O", 0.3102, 0.0283, 0.4592], ["N", 0.2599, 0.923, 0.9106], ["O", 0.7175, 0.5742, 0.6767], ["O", 0.2925, 0.449, 0.6197], ["N", 0.4577, 0.2508, 0.5254], ["Ti", 0.8417, 0.2137, 0.716], ["Ti", 0.3022, 0.1062, 0.8752], ["Ti", 0.1884, 0.3397, 0.9754], ["O", 0.8857, 0.166, 0.878], ["O", 0.3606, 0.3985, 0.9548], ["N", 0.2334, 0.6657, 0.4989], ["O", 0.467, 0.0429, 0.7306], ["Ti", 0.9365, 0.0418, 0.286], ["O", 0.9499, 0.6911, 0.5829], ["O", 0.1785, 0.6743, 0.766], ["N", 0.9185, 0.0495, 0.6774], ["Ti", 0.9539, 0.4428, 0.89], ["Ti", 0.0118, 0.3329, 0.4736], ["O", 0.2485, 0.1879, 0.2778], ["O", 0.8174, 0.4754, 0.9813], ["Ti", 0.7621, 0.0903, 0.515], ["O", 0.1721, 0.8752, 0.355], ["Al", 0.0645, 0.6211, 0.4895], ["O", 0.914, 0.1578, 0.1526], ["O", 0.8957, 0.3422, 0.3245], ["Al", 0.0413, 0.6853, 0.8563], ["N", 0.9048, 0.8729, 0.2618], ["O", 0.4967, 0.8237, 0.8904], ["Ti", 0.6326, 0.8617, 0.9946], ["N", 0.0027, 0.8426, 0.7969], ["O", 0.3751, 0.4635, 0.3659], ["N", 0.4172, 0.7983, 0.3816], ["O", 0.0973, 0.0164, 0.2035], ["N", 0.1771, 0.1705, 0.9768], ["O", 0.2358, 0.6452, 0.2405], ["Ti", 0.0632, 0.7887, 0.26], ["N", 0.7138, 0.7077, 0.4106], ["O", 0.7931, 0.1252, 0.3435], ["O", 0.0632, 0.5733, 0.9748], ["O", 0.5574, 0.3622, 0.742], ["O", 0.4951, 0.5533, 0.5774], ["Ti", 0.1436, 0.942, 0.0548], ["Ti", 0.7094, 0.5516, 0.0712], ["Ti", 0.5755, 0.5221, 0.7514], ["Ti", 0.6581, 0.5775, 0.505], ["N", 0.1119, 0.7795, 0.0893], ["O", 0.1802, 0.0532, 0.7321], ["Al", 0.1902, 0.0479, 0.3388], ["Ti", 0.5007, 0.2114, 0.6831], ["O", 0.1311, 0.3859, 0.8194], ["Al", 0.9918, 0.1693, 0.0081], ["O", 0.5938, 0.0358, 0.4841], ["Al", 0.1716, 0.6032, 0.0944], ["O", 0.8735, 0.2378, 0.5446], ["O", 0.0147, 0.651, 0.3412], ["O", 0.1392, 0.3731, 0.3751], ["Al", 0.2121, 0.3285, 0.6933], ["Ti", 0.7664, 0.7679, 0.2522], ["O", 0.6636, 0.1906, 0.1335], ["Ti", 0.4719, 0.8879, 0.2367], ["O", 0.8213, 0.5005, 0.4961], ["N", 0.8075, 0.9273, 0.5082], ["O", 0.6857, 0.1657, 0.6714], ["O", 0.7452, 0.9227, 0.8815], ["O", 0.205, 0.4329, 0.1301], ["O", 0.8773, 0.3811, 0.7433], ["O", 0.0488, 0.0903, 0.421], ["Ti", 0.3025, 0.6274, 0.6726], ["O", 0.7218, 0.7383, 0.0736], ["O", 0.6425, 0.8822, 0.2864], ["O", 0.4187, 0.5917, 0.7958], ["Ti", 0.4853, 0.8798, 0.7277], ["Ti", 0.7966, 0.4788, 0.3306], ["Al", 0.4541, 0.1086, 0.4319], ["N", 0.1067, 0.8997, 0.5789], ["O", 0.0321, 0.4759, 0.5633], ["O", 0.6061, 0.5541, 0.9164], ["Ti", 0.9474, 0.8577, 0.6164], ["O", 0.5313, 0.5274, 0.1256], ["N", 0.3357, 0.8189, 0.6621], ["O", 0.9954, 0.0018, 0.9877], ["Ti", 0.651, 0.86, 0.4694]]}, "run_times": ["r²SCAN and HSE06 on the channel's crystal in our DFT code (8 atoms): 26 s on 16 vCPUs (Intel Xeon).", "melt and quench of the insulator on the channel with PET-MAD, 10 runs (226 atoms): 1,155 to 1,613 s each on 16 vCPUs (AMD EPYC).", "r²SCAN relaxation of the stack in our DFT code, 10 runs (226 atoms): 199 to 655 s each on 16 vCPUs (AMD EPYC, Intel Xeon).", "melt, quench and vibrations of the glass with PET-MAD, on its energy's gradient, 6 runs (110 atoms): 2,274 to 2,552 s each on 4 vCPUs (Intel Xeon).", "r²SCAN relaxation of the glass in our DFT code, 6 runs (110 atoms): 135 to 462 s each on 16 vCPUs (AMD EPYC, Intel Xeon).", "levels of the glass in our DFT code, once with HSE06 and twice with dielectric-dependent PBE0, 6 runs (110 atoms): 293 to 779 s each on 16 vCPUs (AMD EPYC, Intel Xeon)."]}